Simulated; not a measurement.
{"material": "Hf(0001) on Ta₂C(01−12) (anti-CdI₂ structure)", "family": "metal films on conducting carbides and nitrides", "design": {"metal": "Hf(0001)", "substrate": "Ta2C(01-12)"}, "interface": "Hf(0001) on Ta₂C(01−12) (anti-CdI₂ structure)", "metal_structure": "hcp", "model": "A clean film on a clean face, at 0 K. It is strained to a common cell with at least six of its atoms to a layer, and never to a smaller one or a multiple of that, even where the two lattices match, so it usually meets the face at many different sites. The work of adhesion is the work to part them, or twice the metal's surface energy if that is less. The contact angle follows from it by the Young–Dupré equation.", "method": "r²SCAN+rVV10 with PAW at 450 eV, in the DFT code. The learned potential PET-MAD searched for the face's reconstruction and the film's placing, and DFT relaxed the lowest that it found, with the ceramic's lower half held and the film's outer layers rigid. There is no dipole correction. Each material's crystal and surface energy, and an insulator's band edges, were calculated once beforehand, and aren't among this design's timed runs.", "check_against_measurements": {"summary": "The work of adhesion was compared with published wetting, mostly read at second hand (Samsonov 1980, Xiao 1996, Nicholas 1998, Frage 2002, and others). Nearly all is of liquid drops, whose works were divided by 0.78, the median ratio of the liquids' measured tensions to the calculated surface energies. Only six pairs on these crystals were scored, too few for a verdict. Changes between Ag, Cu, Co and Ni on TiN were 0.89 J/m² off, against 1.68 for predicting none. The one change of substrate was 2.7 J/m² off, against a single doubtful angle for Co on ZrN, so the least change is supported only for a change of metal. On TiN and TiC, Ag, Cu, Co and Sn came out 0.5 to 1.2 J/m² too high. Pairs that reacted in the laboratory or were disputed were left out, though some are allowed here, such as Co on TiC. The angle was not scored, and the height is unchecked. Those six are all on the rock salt structure. Two that were found later, Cu on Mo₂C and Ag on Ti₂SnC, were missed by 0.1 and 0.2 J/m². The second was calculated to wet fully, so its value is just twice silver's surface energy. The other structures are unchecked, as are films of Sb, Bi and compounds.", "properties": {"work of adhesion": {"bar": "missed, with an error in a change of 1.30 J/m² where at most 0.45 was allowed, on 4 independent changes where 8 were needed", "least_change_taken_as_resolved": "1.5 J/m²"}}}, "caution": "Some of these results are doubtful; see the notes after them.", "work_of_adhesion_J_per_m2": 4.07, "work_to_part_J_per_m2": 4.07, "work_to_part_before_sides_relax_J_per_m2": 5.15, "work_to_part_by_PET_MAD_J_per_m2": 3.88, "given_back_as_sides_relax_J_per_m2": {"film": 0.95, "ceramic": 0.13}, "contact_angle_degrees": 28, "metal_surface_energy_J_per_m2": 2.17, "ceramic_surface_energy_mean_of_both_faces_J_per_m2": 3.46, "first_layer_above_highest_ceramic_atom_angstrom": 1.95, "first_layer_to_nearest_ceramic_atom": {"Hf–Ta": {"least_angstrom": 2.76, "mean_angstrom": 2.95, "film_atoms": 13, "film_atoms_near_the_least": 11, "near_means_within_angstrom": 0.35}, "Hf–C": {"least_angstrom": 2.3, "mean_angstrom": 3.19, "film_atoms": 13, "film_atoms_near_the_least": 5, "near_means_within_angstrom": 0.35}}, "in_the_top_angstrom_of_a_cell_of_the_bare_face": "2 Ta and 1 C", "area_angstrom2": 113.2, "film_principal_strains": [0.0643, -0.0694], "angle_as_laid_between_film_shortest_in_plane_bond_and_face_shortest_repeat_degrees": 9.5, "k_mesh": [3, 2, 1], "crystals": ["Ta₂C is indexed in P-3m1, with a = 3.103 Å, c = 4.933 Å, as DFT relaxed it. It started from the Crystallography Open Database's entry 8101059, which PET-MAD relaxed first."], "structure_relaxed_by_PET_MAD": {"cell_angstrom": [[3.103, 7.295, 0.0], [-12.411, 7.295, 0.0], [0.0, 0.0, 28.498]], "elements": ["Ta", "Ta", "Ta", "Ta", "Ta", "C", "C", "C", "C", "C", "Ta", "Ta", "Ta", "Ta", "Ta", "Ta", "Ta", "Ta", "Ta", "Ta", "C", "C", "C", "C", "C", "Ta", "Ta", "Ta", "Ta", "Ta", "Ta", "Ta", "Ta", "Ta", "Ta", "C", "C", "C", "C", "C", "Ta", "Ta", "Ta", "Ta", "Ta", "Ta", "Ta", "Ta", "Ta", "Ta", "C", "C", "C", "C", "C", "Ta", "Ta", "Ta", "Ta", "Ta", "Ta", "Ta", "Ta", "Ta", "Ta", "C", "C", "C", "C", "C", "Ta", "Ta", "Ta", "Ta", "Ta", "Hf", "Hf", "Hf", "Hf", "Hf", "Hf", "Hf", "Hf", "Hf", "Hf", "Hf", "Hf", "Hf", "Hf", "Hf", "Hf", "Hf", "Hf", "Hf", "Hf", "Hf", "Hf", "Hf", "Hf", "Hf", "Hf", "Hf", "Hf", "Hf", "Hf", "Hf", "Hf", "Hf", "Hf", "Hf", "Hf", "Hf", "Hf", "Hf", "Hf", "Hf", "Hf", "Hf", "Hf", "Hf", "Hf", "Hf", "Hf", "Hf", "Hf", "Hf", "Hf"], "positions_angstrom": [[-7.756, 12.717, 5.5], [-7.756, 5.422, 5.5], [-4.653, 5.422, 5.5], [1.553, 5.422, 5.5], [-1.55, 5.422, 5.5], [-9.307, 11.224, 5.597], [-6.204, 11.224, 5.597], [-6.204, 3.929, 5.597], [0.001, 3.929, 5.597], [-3.102, 3.929, 5.597], [-7.756, 9.789, 6.101], [-4.653, 9.789, 6.101], [-1.55, 9.789, 6.101], [-10.858, 9.789, 6.101], [-1.55, 2.494, 6.101], [-9.308, 7.457, 7.158], [-6.205, 7.457, 7.158], [-3.102, 7.457, 7.158], [0.001, 0.162, 7.158], [0.001, 7.457, 7.158], [-7.756, 13.24, 7.527], [-7.756, 5.945, 7.527], [-4.653, 5.945, 7.527], [1.552, 5.945, 7.527], [-1.551, 5.945, 7.527], [-9.308, 11.744, 7.847], [-6.205, 11.744, 7.847], [-6.205, 4.449, 7.847], [0.001, 4.449, 7.847], [-3.102, 4.449, 7.847], [-7.757, 9.426, 8.99], [-4.654, 9.426, 8.99], [-1.551, 9.426, 8.99], [-10.86, 9.426, 8.99], [-1.551, 2.131, 8.99], [-9.308, 7.919, 9.308], [-6.206, 7.919, 9.308], [-3.103, 7.919, 9.308], [0.0, 0.624, 9.308], [0.0, 7.919, 9.308], [-10.853, 6.428, 9.636], [-7.754, 6.429, 9.63], [-4.655, 6.419, 9.644], [1.55, 6.417, 9.646], [-1.557, 6.414, 9.636], [-9.318, 11.425, 10.794], [-6.218, 11.411, 10.816], [-6.199, 4.088, 10.795], [0.005, 4.092, 10.805], [-3.106, 4.082, 10.808], [-7.761, 9.933, 11.148], [-4.655, 9.911, 11.142], [-1.556, 9.886, 11.153], [-10.842, 9.907, 11.123], [-1.553, 2.585, 11.111], [-9.279, 8.408, 11.503], [-6.198, 8.415, 11.489], [-3.105, 8.373, 11.498], [0.011, 1.095, 11.457], [-0.019, 8.359, 11.469], [-7.805, 13.43, 12.586], [-7.742, 6.073, 12.526], [-4.65, 6.057, 12.608], [1.498, 6.143, 12.698], [-1.57, 6.008, 12.605], [-9.342, 11.983, 12.92], [-6.21, 12.03, 13.061], [-6.197, 4.626, 12.958], [-0.015, 4.558, 12.958], [-3.11, 4.56, 12.972], [-7.752, 10.561, 13.254], [-4.642, 10.474, 13.215], [-4.658, 3.094, 13.268], [-10.829, 10.437, 13.197], [-1.557, 3.017, 13.205], [-9.293, 9.519, 15.549], [-12.38, 11.866, 15.301], [-6.282, 5.254, 15.183], [-6.914, 8.05, 14.49], [-9.4, 12.484, 15.199], [-8.971, 15.416, 14.649], [-1.963, 2.35, 15.931], [-3.06, 5.098, 15.208], [-3.906, 7.992, 14.757], [-5.735, 10.452, 15.764], [-9.384, 6.192, 15.19], [-0.64, 7.677, 14.665], [-5.143, 2.67, 16.022], [-9.202, 8.083, 18.007], [-10.473, 11.129, 17.878], [-4.607, 4.924, 17.959], [-5.959, 7.699, 17.495], [-7.349, 10.39, 18.055], [-8.173, 13.209, 17.919], [-12.311, 8.776, 17.876], [-1.321, 4.405, 18.011], [-2.37, 7.217, 17.569], [-3.902, 9.806, 18.146], [-7.962, 5.309, 17.883], [-11.343, 13.98, 17.471], [-3.426, 1.992, 18.257], [-10.803, 9.118, 20.484], [-11.996, 11.924, 20.484], [-6.268, 5.752, 20.484], [-7.461, 8.557, 20.484], [-8.655, 11.363, 20.484], [-9.848, 14.169, 20.484], [-1.733, 2.385, 20.484], [-2.926, 5.19, 20.484], [-4.12, 7.996, 20.484], [-5.313, 10.802, 20.484], [-9.609, 6.313, 20.484], [-0.778, 7.435, 20.484], [-5.074, 2.946, 20.484], [-9.291, 7.996, 22.998], [-10.484, 10.802, 22.998], [-4.756, 4.629, 22.998], [-5.95, 7.435, 22.998], [-7.143, 10.241, 22.998], [-8.336, 13.046, 22.998], [-12.633, 8.557, 22.998], [-1.415, 4.068, 22.998], [-2.608, 6.874, 22.998], [-3.802, 9.68, 22.998], [-8.098, 5.19, 22.998], [-11.678, 13.608, 22.998], [-3.563, 1.824, 22.998]]}, "structure_relaxed_by_DFT": {"cell_angstrom": [[3.103, 7.295, 0.0], [-12.411, 7.295, 0.0], [0.0, 0.0, 28.498]], "elements": ["Ta", "Ta", "Ta", "Ta", "Ta", "C", "C", "C", "C", "C", "Ta", "Ta", "Ta", "Ta", "Ta", "Ta", "Ta", "Ta", "Ta", "Ta", "C", "C", "C", "C", "C", "Ta", "Ta", "Ta", "Ta", "Ta", "Ta", "Ta", "Ta", "Ta", "Ta", "C", "C", "C", "C", "C", "Ta", "Ta", "Ta", "Ta", "Ta", "Ta", "Ta", "Ta", "Ta", "Ta", "C", "C", "C", "C", "C", "Ta", "Ta", "Ta", "Ta", "Ta", "Ta", "Ta", "Ta", "Ta", "Ta", "C", "C", "C", "C", "C", "Ta", "Ta", "Ta", "Ta", "Ta", "Hf", "Hf", "Hf", "Hf", "Hf", "Hf", "Hf", "Hf", "Hf", "Hf", "Hf", "Hf", "Hf", "Hf", "Hf", "Hf", "Hf", "Hf", "Hf", "Hf", "Hf", "Hf", "Hf", "Hf", "Hf", "Hf", "Hf", "Hf", "Hf", "Hf", "Hf", "Hf", "Hf", "Hf", "Hf", "Hf", "Hf", "Hf", "Hf", "Hf", "Hf", "Hf", "Hf", "Hf", "Hf", "Hf", "Hf", "Hf", "Hf", "Hf", "Hf", "Hf"], "positions_angstrom": [[-7.756, 12.717, 5.5], [-7.756, 5.422, 5.5], [-4.653, 5.422, 5.5], [1.553, 5.422, 5.5], [-1.55, 5.422, 5.5], [-9.307, 11.224, 5.597], [-6.204, 11.224, 5.597], [-6.204, 3.929, 5.597], [0.001, 3.929, 5.597], [-3.102, 3.929, 5.597], [-7.756, 9.789, 6.101], [-4.653, 9.789, 6.101], [-1.55, 9.789, 6.101], [-10.858, 9.789, 6.101], [-1.55, 2.494, 6.101], [-9.308, 7.457, 7.158], [-6.205, 7.457, 7.158], [-3.102, 7.457, 7.158], [0.001, 0.162, 7.158], [0.001, 7.457, 7.158], [-7.756, 13.24, 7.527], [-7.756, 5.945, 7.527], [-4.653, 5.945, 7.527], [1.552, 5.945, 7.527], [-1.551, 5.945, 7.527], [-9.308, 11.744, 7.847], [-6.205, 11.744, 7.847], [-6.205, 4.449, 7.847], [0.001, 4.449, 7.847], [-3.102, 4.449, 7.847], [-7.757, 9.426, 8.99], [-4.654, 9.426, 8.99], [-1.551, 9.426, 8.99], [-10.86, 9.426, 8.99], [-1.551, 2.131, 8.99], [-9.308, 7.919, 9.308], [-6.206, 7.919, 9.308], [-3.103, 7.919, 9.308], [0.0, 0.624, 9.308], [0.0, 7.919, 9.308], [-10.85, 6.423, 9.615], [-7.759, 6.425, 9.609], [-4.652, 6.41, 9.625], [1.55, 6.408, 9.625], [-1.555, 6.411, 9.618], [-9.312, 11.418, 10.786], [-6.218, 11.402, 10.785], [-6.207, 4.076, 10.781], [0.002, 4.092, 10.79], [-3.112, 4.073, 10.794], [-7.753, 9.92, 11.126], [-4.655, 9.898, 11.112], [-1.557, 9.875, 11.121], [-10.85, 9.904, 11.095], [-1.56, 2.576, 11.081], [-9.28, 8.406, 11.518], [-6.189, 8.4, 11.463], [-3.092, 8.367, 11.486], [0.011, 1.099, 11.424], [-0.013, 8.361, 11.452], [-7.796, 13.432, 12.54], [-7.743, 6.058, 12.47], [-4.669, 6.056, 12.559], [1.499, 6.133, 12.66], [-1.591, 6.01, 12.542], [-9.331, 12.0, 12.884], [-6.205, 12.007, 13.018], [-6.196, 4.619, 12.916], [-0.02, 4.576, 12.92], [-3.118, 4.567, 12.931], [-7.751, 10.552, 13.218], [-4.649, 10.458, 13.194], [-4.652, 3.089, 13.236], [-10.84, 10.444, 13.175], [-1.554, 3.028, 13.174], [-9.343, 9.472, 15.47], [-12.402, 11.808, 15.271], [-6.266, 5.231, 15.14], [-6.937, 8.009, 14.45], [-9.364, 12.448, 15.171], [-8.979, 15.407, 14.568], [-1.966, 2.3, 15.873], [-3.058, 5.073, 15.173], [-3.948, 7.966, 14.778], [-5.776, 10.404, 15.713], [-9.381, 6.142, 15.147], [-0.702, 7.661, 14.635], [-5.182, 2.648, 15.985], [-9.193, 8.079, 17.931], [-10.496, 11.112, 17.8], [-4.634, 4.938, 17.893], [-6.091, 7.673, 17.428], [-7.373, 10.398, 17.967], [-8.199, 13.22, 17.886], [-12.306, 8.749, 17.798], [-1.37, 4.394, 17.932], [-2.4, 7.186, 17.495], [-3.955, 9.73, 18.067], [-7.915, 5.276, 17.798], [-11.316, 13.929, 17.469], [-3.43, 1.934, 18.16], [-10.814, 9.101, 20.398], [-12.008, 11.907, 20.398], [-6.279, 5.734, 20.398], [-7.473, 8.54, 20.398], [-8.666, 11.346, 20.398], [-9.859, 14.151, 20.398], [-1.744, 2.368, 20.398], [-2.938, 5.173, 20.398], [-4.131, 7.979, 20.398], [-5.324, 10.784, 20.398], [-9.621, 6.295, 20.398], [-0.79, 7.418, 20.398], [-5.086, 2.929, 20.398], [-9.302, 7.979, 22.912], [-10.496, 10.785, 22.912], [-4.768, 4.612, 22.912], [-5.961, 7.418, 22.912], [-7.154, 10.224, 22.912], [-8.348, 13.029, 22.912], [-12.644, 8.54, 22.912], [-1.426, 4.051, 22.912], [-2.62, 6.857, 22.912], [-3.813, 9.662, 22.912], [-8.109, 5.173, 22.912], [-11.689, 13.59, 22.912], [-3.574, 1.806, 22.912]]}, "notes_on_the_results": {"warnings": ["The first layer's atoms have moved sideways against one another by 0.8 Å in rms, so that layer has turned or rearranged under the rest of the film, and the results are for that structure. In PET-MAD this placing takes 3.88 J/m² to part, against a median of 3.82 for all 16."]}, "run_times": ["search of a film's placings with PET-MAD (127 atoms): 144 s on 16 vCPUs (AMD EPYC).", "r²SCAN+rVV10 relaxation of a slab, 6 runs (52 to 127 atoms): 52 to 1,468 s each on 16 vCPUs (AMD EPYC, Intel Xeon)."]}